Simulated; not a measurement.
{"formula": "K2Sn2S5", "space_group": "C2/c", "property": "relaxed structure and ground state", "method": {"name": "rVV10", "program": "VASP 6.6.1", "in_general": "The crystal is relaxed with density functional theory in VASP, a plane-wave PAW code, using rVV10, a nonlocal van der Waals functional, with spin. DFT starts from a learned potential's guess (PET-MAD or PET-OMat) where that lies near the starting structure, and from the starting structure too where the guess goes far. A few collinear magnetic orders are tried wherever a moment survives, and the relaxation keeps the starting symmetry unless such an order lowers it. All this is at 0 K, for perfectly ordered crystals, without zero-point energy, spin–orbit coupling or a Hubbard U. VASP gives the energies, forces and stresses, and our own optimiser moves the atoms and the cell, with the stress corrected for the finite cutoff."}, "structure": {"cell": {"a": 11.228, "b": 7.724, "c": 11.728, "beta": 107.77}, "sites": [["K", "8f", 0.2206, 0.1628, 0.3171], ["Sn", "8f", 0.0928, 0.3402, 0.9409], ["S", "4e", 0, 0.8318, 0.25], ["S", "8f", 0.0221, 0.367, 0.1218], ["S", "8f", 0.1986, 0.0432, 0.0418]], "relaxed_in": "rVV10", "starting_structure": "a calculated one from the Materials Project", "before_relaxation": {"space_group": "C2/c", "cell": {"a": 11.124, "b": 7.84, "c": 11.684, "beta": 108.38}, "sites": [["K", "8f", 0.2193, 0.165, 0.3168], ["Sn", "8f", 0.0939, 0.3439, 0.9422], ["S", "4e", 0, 0.8164, 0.25], ["S", "8f", 0.0191, 0.3687, 0.1175], ["S", "8f", 0.1964, 0.0512, 0.0379]]}}, "values": {"volume_Å3_per_atom": 26.9, "density_g_per_cm3": 3.26, "formation_energy_eV_per_atom": -0.821, "band_gap_eV": 1.23, "least_direct_gap_eV": 1.46, "magnetic_order": "none"}, "notes_on_the_results": {"notes": ["Relaxed K₂Sn₂S₅: space group C2/c, 18 atoms in the primitive cell, 26.90 Å³ per atom, 3.26 g/cm³", "Neighbours: K has 8 S at 3.10 to 3.70 Å [1 more S at 4.11 Å]. Sn has 5 S at 2.46 to 2.69 Å [SnS₅ trigonal bipyramid]. S1 has 2 Sn at 2.54 Å (117° apart) and 4 K (2 at 3.48 and 2 at 3.70 Å). S2 has 2 Sn at 2.49 and 2.60 Å (95° apart) and 3 K (1 at 3.10, 1 at 3.41 and 1 at 3.58 Å). S3 has 2 Sn at 2.46 and 2.69 Å (90° apart) and 3 K (1 at 3.15, 1 at 3.29 and 1 at 3.36 Å). The shortest Sn–Sn distance is 3.65 Å and K–Sn 3.88 Å.", "Formation energy: −0.821 eV per atom, from bcc K (space group Im-3m), grey Sn (space group Fd-3m) and orthorhombic S₈ (space group Fddd).", "Magnetism: no moments survive from a start with parallel spins.", "Band gap (rVV10): 1.23 eV, indirect, from the zone-boundary point k = (1, 0, 0) to Γ. The least direct gap is 1.46 eV, at Γ. Here k is in the reciprocal axes of the conventional cell."]}, "run_times": {"this_calculation": ["VASP, rVV10 single point, 2 runs (18 atoms): 1.7 min (15 k-points, spin-polarised, light settings) and 2.6 min (48 k-points) on 32 vCPUs.", "The learned potential PET-OMat, finite-difference Hessian to precondition DFT's relaxation (18 atoms): 6 s on 4 vCPUs (AMD EPYC).", "VASP, rVV10 relaxation (18 atoms, 15 k-points, 4 steps): 5.0 min on 32 vCPUs (AMD EPYC).", "VASP, rVV10 single point with band energies (18 atoms, 24 k-points, bands at 72 k-points): 6.0 min on 32 vCPUs (AMD EPYC).", "Together these used 8.2 vCPU-hours."]}}